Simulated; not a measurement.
{"material": "ZrGe on 3C-SiC(001)", "family": "contacts to silicon carbide", "design": {"semiconductor": "3C-SiC", "face": "(001)", "contact": "ZrGe"}, "name": "ZrGe on 3C-SiC(001)", "semiconductor": "3C-SiC", "semiconductor_face": "(001)", "contact": "ZrGe", "contact_structure": "FeB type", "contact_space_group": "Pnma", "spin": "none, so any magnetic order is left out", "terminating_element": null, "segregated_element": null, "method": "Periodic cells of alternating semiconductor and contact, each with two interfaces and its own orientation of the contact, which takes the strain. The learned potential PET-MAD chose each cell's endings and arrangement. Our DFT code then relaxed all but the semiconductor's middle in r²SCAN (PAW, 480 eV). A barrier joins r²SCAN's Fermi level to the bulk's HSE06 band edges through the electrostatic potential in that middle, with spin–orbit coupling in the valence edge. It and the interface energy are means of the cell's two interfaces. The interface energy is against the bulk semiconductor and the strained contact, whose strain energy is the learned potential's, at the chemical potentials given, which are in the middle of any range that is left free, and against the pure element for any added atoms. That with no reservoir has each cell at the potentials that favour it least, of those that the two crystals allow. A relaxation has settled once its forces are under 0.12 eV/Å and the next step promises under 0.03 eV, or once they are under 0.35 eV/Å and two steps have gained under 0.03 eV.", "check_against_measurements": {"summary": "This method failed its comparison with measurements on such contacts. Against 8 published barriers of cleanly laid or reacted contacts on bare 6H-SiC, it was 0.39 eV off (root mean square), and 0.18 eV too high on average. Seven more, on oxygen-covered 3C-SiC, were 0.71 eV too low. Over all 15, the difference between two contacts was 0.51 eV off, which is worse than the 0.41 eV of predicting none, and had the right sign in only 12 of 23 pairs that differ by 0.2 eV or more. Most compounds, and interface energies, are unchecked. The calculated gaps are 0.11 to 0.14 eV under the measured ones in Hara's thesis (Kyoto University). So these values are this method's, and aren't known to be a real contact's.", "properties": {}}, "notes": ["with one cell, the barrier is that of the arrangement found, and another search could give a different one", "every interface is clean and at 0 K; the search lets the outer 3 to 4 Å of each crystal mix, which for a reactive metal can take up most or all of the contact, as that may be only 11 Å thick", "the search is short and can miss the lowest arrangement, and the barriers have no image lowering or band bending", "the k-mesh is shifted to leave out the zone's centre, so states at a band's very edge aren't sampled; a negative barrier means that the Fermi level lies in the band, and its size is rough", "VASP supplied the band edges' small steps from the k-mesh to the true extrema, and the spin–orbit shift"], "electron_barrier_eV": 0.23, "hole_barrier_eV": 2.0, "hse06_band_gap_eV": 2.22, "interface_energy_J_per_m2": 1.81, "interface_energy_with_no_reservoir_J_per_m2": 2.53, "values_are": "means over the cells", "cells_without_a_result": 0, "barrier_standard_error_eV": 0.27, "barrier_standard_error_is": "from the 0.27 eV by which such a contact's cells usually scatter", "chemical_potentials_against_the_elements_eV": {"Si": -0.36, "C": -0.36, "Zr": -0.88, "Ge": -0.88}, "cells": [{"contact_face": "(011)", "contact_strains_percent": [3.1, -3.1], "area_angstrom2": 47.4, "formula": "C49Ge16Si51Zr20", "electron_barrier_eV": 0.23, "hole_barrier_eV": 2.0, "interface_energy_J_per_m2": 1.81, "k_mesh": [4, 4, 1], "largest_force_eV_per_angstrom": 0.117, "relaxation_settled": true, "thickest_mixed_layer_angstrom": 0.0, "contact_atoms": 36, "contact_atoms_over_3.6_angstrom_from_the_semiconductors": 23, "structure_from_the_learned_potential": {"lattice_angstrom": [[3.079, 6.157, 0.0], [-6.157, 3.079, 0.0], [-0.53, 0.005, 36.949]], "species": ["Zr", "Zr", "Ge", "Ge", "Ge", "Ge", "Zr", "Zr", "Zr", "Zr", "Si", "Si", "Si", "Si", "Si", "C", "C", "C", "C", "C", "Si", "Si", "Si", "Si", "Si", "C", "C", "C", "C", "C", "Si", "Si", "Si", "Si", "Si", "C", "C", "C", "C", "C", "Si", "Si", "Si", "Si", "Si", "C", "C", "C", "C", "C", "Si", "Si", "Si", "Si", "Si", "C", "C", "C", "C", "C", "Si", "Si", "Si", "Si", "Si", "C", "C", "C", "C", "C", "Si", "Si", "Si", "Si", "Si", "C", "C", "C", "C", "C", "Si", "Si", "Si", "Si", "Si", "C", "C", "C", "C", "C", "Si", "Si", "Si", "Si", "Si", "C", "C", "C", "C", "C", "Si", "Si", "Si", "Si", "Si", "C", "C", "C", "C", "Si", "Zr", "Zr", "Zr", "Zr", "Ge", "Ge", "Ge", "Ge", "Zr", "Zr", "Zr", "Zr", "Ge", "Ge", "Ge", "Ge", "Zr", "Zr", "Zr", "Zr", "Ge", "Ge", "Ge", "Ge", "Zr", "Zr"], "cartesian_positions_angstrom": [[-4.807, 3.662, -15.105], [-4.122, 7.158, -15.101], [1.565, 6.738, -14.28], [-2.464, 4.833, -14.276], [-1.78, 7.489, -13.612], [0.29, 2.575, -13.432], [-0.181, 5.13, -12.814], [-2.62, 2.539, -12.641], [-0.075, 0.083, -12.033], [-3.4, 6.013, -11.92], [1.191, 4.673, -10.407], [-1.309, 7.77, -10.395], [-1.392, 4.613, -10.365], [-1.68, 1.582, -10.311], [-4.722, 4.482, -10.268], [-4.62, 6.162, -9.361], [-1.547, 6.184, -9.298], [1.532, 6.157, -9.277], [-1.532, 3.104, -9.227], [-4.604, 3.034, -9.142], [-3.085, 6.184, -8.215], [0.008, 3.07, -8.185], [-0.011, 6.166, -8.171], [3.062, 6.135, -8.152], [-3.057, 3.094, -8.123], [0.006, 4.617, -7.097], [-3.078, 4.654, -7.093], [0.002, 1.538, -7.091], [-3.097, 7.684, -7.082], [0.008, 7.693, -7.071], [-1.538, 4.627, -5.996], [-4.616, 4.624, -5.993], [-1.543, 7.694, -5.991], [1.534, 4.614, -5.985], [-1.535, 1.539, -5.984], [-4.618, 3.081, -4.908], [1.536, 3.078, -4.899], [1.541, 6.156, -4.9], [-1.54, 3.084, -4.906], [-1.538, 6.16, -4.902], [0.0, 6.157, -3.81], [-3.079, 3.079, -3.81], [-3.079, 6.157, -3.81], [0.0, 0.0, -3.81], [0.0, 3.079, -3.81], [-3.079, 1.539, -2.721], [-3.079, 4.618, -2.721], [-3.079, 7.696, -2.721], [0.0, 1.539, -2.721], [0.0, 4.618, -2.721], [1.539, 4.618, -1.633], [-1.539, 1.539, -1.633], [-1.539, 4.618, -1.633], [-1.539, 7.696, -1.633], [-4.618, 4.618, -1.633], [1.539, 6.157, -0.544], [-1.539, 3.079, -0.544], [-1.539, 6.157, -0.544], [-4.618, 3.079, -0.544], [1.539, 3.079, -0.544], [-3.079, 6.157, 0.544], [0.0, 0.0, 0.544], [0.0, 3.079, 0.544], [0.0, 6.157, 0.544], [-3.079, 3.079, 0.544], [-3.079, 7.696, 1.633], [0.0, 1.539, 1.633], [0.0, 4.618, 1.633], [-3.079, 1.539, 1.633], [-3.079, 4.618, 1.633], [-1.539, 4.618, 2.721], [-1.539, 7.696, 2.721], [-4.618, 4.618, 2.721], [1.539, 4.618, 2.721], [-1.539, 1.539, 2.721], [-1.539, 6.157, 3.81], [-4.618, 3.079, 3.81], [1.539, 3.079, 3.81], [1.539, 6.157, 3.81], [-1.539, 3.079, 3.81], [0.0, 3.08, 4.903], [-0.001, 6.153, 4.896], [-3.079, 3.073, 4.9], [-3.08, 6.151, 4.892], [0.004, 0.002, 4.893], [-3.079, 7.694, 5.97], [0.007, 7.685, 5.994], [-3.085, 4.612, 5.994], [-0.007, 4.625, 5.999], [0.008, 1.538, 5.999], [-1.548, 7.676, 7.055], [1.552, 4.635, 7.059], [-1.528, 1.518, 7.082], [-1.558, 4.608, 7.085], [-4.611, 4.631, 7.093], [-4.643, 3.057, 8.152], [1.536, 3.134, 8.167], [-1.559, 6.146, 8.169], [-1.533, 3.055, 8.168], [1.577, 6.14, 8.203], [-3.106, 2.856, 9.179], [0.014, 6.056, 9.25], [-3.095, 6.394, 9.282], [0.01, 3.119, 9.294], [-6.123, 3.095, 9.338], [0.06, 7.565, 10.296], [0.326, 1.616, 10.421], [-0.211, 4.568, 10.453], [-3.038, 7.799, 10.525], [-3.778, 4.638, 10.695], [-1.782, 2.638, 11.605], [-1.288, 6.318, 11.611], [1.321, 3.907, 12.024], [-5.654, 3.205, 12.204], [-3.227, 4.513, 13.108], [0.963, 6.36, 13.192], [-0.307, 2.278, 13.865], [-2.608, 7.152, 13.913], [-3.277, 2.225, 14.678], [-0.875, 4.862, 14.706], [-4.358, 5.483, 15.523], [2.413, 5.95, 15.532], [-2.014, 6.712, 16.389], [-1.111, 2.396, 16.371], [-4.516, 3.16, 16.994], [0.644, 4.423, 16.986], [0.241, 7.032, 17.914], [-2.194, 4.403, 17.905], [-3.302, 7.645, 18.634], [0.415, 1.926, 18.637], [-4.036, 2.732, 19.568], [0.014, 4.531, 19.541], [-3.477, 5.339, 20.159], [1.749, 6.568, 20.167], [-1.728, 3.022, 21.085], [-1.139, 6.546, 21.022]]}, "structure_relaxed_in_r2scan": {"lattice_angstrom": [[3.079, 6.157, 0.0], [-6.157, 3.079, 0.0], [-0.574, 0.004, 36.977]], "species": ["Zr", "Zr", "Ge", "Ge", "Ge", "Ge", "Zr", "Zr", "Zr", "Zr", "Si", "Si", "Si", "Si", "Si", "C", "C", "C", "C", "C", "Si", "Si", "Si", "Si", "Si", "C", "C", "C", "C", "C", "Si", "Si", "Si", "Si", "Si", "C", "C", "C", "C", "C", "Si", "Si", "Si", "Si", "Si", "C", "C", "C", "C", "C", "Si", "Si", "Si", "Si", "Si", "C", "C", "C", "C", "C", "Si", "Si", "Si", "Si", "Si", "C", "C", "C", "C", "C", "Si", "Si", "Si", "Si", "Si", "C", "C", "C", "C", "C", "Si", "Si", "Si", "Si", "Si", "C", "C", "C", "C", "C", "Si", "Si", "Si", "Si", "Si", "C", "C", "C", "C", "C", "Si", "Si", "Si", "Si", "Si", "C", "C", "C", "C", "Si", "Zr", "Zr", "Zr", "Zr", "Ge", "Ge", "Ge", "Ge", "Zr", "Zr", "Zr", "Zr", "Ge", "Ge", "Ge", "Ge", "Zr", "Zr", "Zr", "Zr", "Ge", "Ge", "Ge", "Ge", "Zr", "Zr"], "cartesian_positions_angstrom": [[-4.723, 3.598, -15.103], [-4.105, 7.151, -15.126], [1.609, 6.73, -14.314], [-2.394, 4.836, -14.264], [-1.747, 7.399, -13.639], [0.349, 2.568, -13.447], [-0.086, 5.119, -12.821], [-2.634, 2.508, -12.671], [-0.007, 0.084, -12.094], [-3.38, 5.975, -11.922], [1.244, 4.69, -10.392], [-1.329, 7.788, -10.41], [-1.401, 4.6, -10.397], [-1.568, 1.534, -10.33], [-4.836, 4.513, -10.26], [-4.623, 6.17, -9.342], [-1.538, 6.191, -9.316], [1.513, 6.151, -9.222], [-1.531, 3.088, -9.241], [-4.621, 3.053, -9.152], [-3.077, 6.179, -8.22], [-0.007, 3.074, -8.175], [-0.023, 6.167, -8.16], [3.059, 6.127, -8.136], [-3.062, 3.094, -8.146], [-0.003, 4.616, -7.084], [-3.075, 4.648, -7.094], [0.0, 1.538, -7.079], [-3.094, 7.676, -7.069], [0.0, 7.701, -7.068], [-1.543, 4.624, -5.992], [-4.616, 4.623, -5.995], [-1.544, 7.695, -5.988], [1.532, 4.613, -5.984], [-1.539, 1.54, -5.984], [-4.618, 3.081, -4.904], [1.536, 3.077, -4.896], [1.541, 6.156, -4.898], [-1.543, 3.083, -4.901], [-1.538, 6.158, -4.898], [0.0, 6.157, -3.81], [-3.079, 3.079, -3.81], [-3.079, 6.157, -3.81], [0.0, 0.0, -3.81], [0.0, 3.079, -3.81], [-3.079, 1.539, -2.721], [-3.079, 4.618, -2.721], [-3.079, 7.696, -2.721], [0.0, 1.539, -2.721], [0.0, 4.618, -2.721], [1.539, 4.618, -1.633], [-1.539, 1.539, -1.633], [-1.539, 4.618, -1.633], [-1.539, 7.696, -1.633], [-4.618, 4.618, -1.633], [1.539, 6.157, -0.544], [-1.539, 3.079, -0.544], [-1.539, 6.157, -0.544], [-4.618, 3.079, -0.544], [1.539, 3.079, -0.544], [-3.079, 6.157, 0.544], [0.0, 0.0, 0.544], [0.0, 3.079, 0.544], [0.0, 6.157, 0.544], [-3.079, 3.079, 0.544], [-3.079, 7.696, 1.633], [0.0, 1.539, 1.633], [0.0, 4.618, 1.633], [-3.079, 1.539, 1.633], [-3.079, 4.618, 1.633], [-1.539, 4.618, 2.721], [-1.539, 7.696, 2.721], [-4.618, 4.618, 2.721], [1.539, 4.618, 2.721], [-1.539, 1.539, 2.721], [-1.539, 6.157, 3.81], [-4.618, 3.079, 3.81], [1.539, 3.079, 3.81], [1.539, 6.157, 3.81], [-1.539, 3.079, 3.81], [-0.002, 3.084, 4.904], [-0.002, 6.156, 4.896], [-3.08, 3.076, 4.902], [-3.08, 6.152, 4.892], [0.004, 0.004, 4.894], [-3.079, 7.695, 5.966], [0.006, 7.687, 5.993], [-3.086, 4.616, 5.993], [-0.01, 4.63, 5.997], [0.004, 1.541, 5.998], [-1.55, 7.678, 7.055], [1.55, 4.636, 7.055], [-1.531, 1.525, 7.086], [-1.56, 4.617, 7.09], [-4.615, 4.636, 7.092], [-4.649, 3.061, 8.139], [1.535, 3.139, 8.161], [-1.557, 6.154, 8.175], [-1.534, 3.063, 8.167], [1.575, 6.14, 8.195], [-3.115, 2.875, 9.169], [0.018, 6.061, 9.246], [-3.103, 6.403, 9.295], [0.015, 3.123, 9.298], [-6.124, 3.096, 9.336], [0.083, 7.583, 10.275], [0.332, 1.594, 10.387], [-0.216, 4.568, 10.465], [-3.04, 7.808, 10.523], [-3.794, 4.64, 10.675], [-1.748, 2.612, 11.571], [-1.225, 6.342, 11.617], [1.382, 3.963, 12.054], [-5.608, 3.222, 12.228], [-3.206, 4.529, 13.083], [0.985, 6.392, 13.222], [-0.322, 2.271, 13.865], [-2.59, 7.131, 13.894], [-3.293, 2.258, 14.681], [-0.832, 4.868, 14.69], [-4.333, 5.447, 15.5], [2.409, 5.944, 15.531], [-1.996, 6.71, 16.362], [-1.109, 2.395, 16.366], [-4.53, 3.155, 17.018], [0.667, 4.397, 16.993], [0.271, 7.021, 17.901], [-2.217, 4.419, 17.886], [-3.271, 7.606, 18.65], [0.382, 1.927, 18.65], [-4.013, 2.714, 19.564], [0.001, 4.528, 19.526], [-3.492, 5.304, 20.181], [1.763, 6.553, 20.18], [-1.703, 3.014, 21.086], [-1.15, 6.54, 21.006]]}}], "notes_on_the_results": {"notes": ["the search could add or remove atoms at the chemical potentials given, as if from a reservoir, and the interface energy includes what that gained; had the two crystals been their only source, with pure elements left over, the same cells would give 2.53 J/m², or less if those elements reacted in turn"]}, "run_times": ["structure search with the learned potential PET-MAD (136 atoms): 710 s on 16 vCPUs (AMD EPYC).", "r²SCAN relaxation in our DFT code (136 atoms): 79 s on 16 vCPUs (AMD EPYC).", "r²SCAN single point in our DFT code (136 atoms): 419 s on 16 vCPUs (Intel Xeon)."]}